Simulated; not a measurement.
{"formula": "C14H15FO3S", "space_group": "P-1", "property": "refractive index and optical absorption", "method": {"name": "r²SCAN+rVV10 by independent particles, moved to HSE06's gap, without excitons, local fields, phonons or spin–orbit coupling", "program": "dft", "known_error": "In our tests on three crystals of molecules or rare-gas atoms the refractive index was 6 to 9% too high, partly because their relaxed cells are denser than the measured ones."}, "notes": ["Local fields, which are strong in a molecule or a molecular ion, would lower the index most along its bonds, and can halve the birefringence, though they hardly changed a carbonate's.", "The onsets rest on HSE06's gap, which is too narrow in such crystals, and leave out excitons, which lower a real edge and so take back much of that error, or reverse it. In our two tests, that gap lay 0.3 and 0.4 eV above the measured edge of absorption.", "Coordinates of k are in the reciprocal axes of the conventional cell.", "The remaining notes are on the crystal's structure and ground state.", "In a crystal of molecules, the gap in r²SCAN+rVV10 was typically 35 to 45% narrower than by G₀W₀ in our tests."], "values": {"refractive_index_at_long_wavelengths": 1.72, "electronic_permittivity": 2.97, "refractive_index_at_589_nm": 1.76, "refractive_index_at_589_nm_by_polarisation": {"at 17° from c": 1.6, "at 16° from a": 1.8, "nearly perpendicular to the ac plane": 1.88}, "birefringence_at_long_wavelengths": 0.233, "birefringence_at_589_nm": 0.275, "abbe_number": 23, "onset_of_direct_absorption_at_1_per_μm_eV": 4.4, "onset_above_band_gap_eV": 0.04, "onset_of_direct_absorption_at_10_per_μm_eV": 4.41, "direct_absorption_at_589_nm_per_μm": 0, "efficiency_of_an_ideal_solar_cell_0.5_μm_thick_by_direct_absorption_percent": 0.0}, "structure": {"cell": {"a": 8.215, "b": 9.19, "c": 9.514, "alpha": 91.39, "beta": 91.51, "gamma": 114.31}, "sites": [["C", "2i", 0.0211, 0.1006, 0.1914], ["C", "2i", 0.0105, 0.0652, 0.826], ["C", "2i", 0.0389, 0.6557, 0.1344], ["C", "2i", 0.1282, 0.3453, 0.8416], ["C", "2i", 0.1561, 0.9351, 0.1462], ["C", "2i", 0.1337, 0.814, 0.5805], ["C", "2i", 0.1601, 0.2105, 0.8207], ["C", "2i", 0.1892, 0.7997, 0.1268], ["C", "2i", 0.1988, 0.1856, 0.1712], ["C", "2i", 0.2268, 0.9823, 0.529], ["C", "2i", 0.2283, 0.7091, 0.5378], ["C", "2i", 0.3094, 0.359, 0.1775], ["C", "2i", 0.3715, 0.8102, 0.0983], ["C", "2i", 0.3902, 0.4215, 0.3228], ["H", "2i", -0.0059, 0.76, 0.5415], ["H", "2i", 0.0481, 0.5419, 0.1218], ["H", "2i", 0.1578, 0.0569, 0.5581], ["H", "2i", 0.1594, 0.5872, 0.5731], ["H", "2i", 0.2281, 0.4222, 0.146], ["H", "2i", 0.2319, 0.9795, 0.4143], ["H", "2i", 0.2342, 0.7047, 0.4232], ["H", "2i", 0.2924, 0.2182, 0.8012], ["H", "2i", 0.3641, 0.0392, 0.5726], ["H", "2i", 0.4062, 0.8459, -0.0094], ["H", "2i", 0.3653, 0.7584, 0.582], ["H", "2i", 0.3783, 0.6955, 0.1118], ["H", "2i", 0.4192, 0.3906, 0.1054], ["H", "2i", 0.4733, 0.8997, 0.1682], ["H", "2i", 0.4728, 0.3882, 0.5677], ["O", "2i", 0.2839, 0.0889, 0.1439], ["O", "2i", 0.3798, 0.3323, 0.4193], ["O", "2i", 0.4698, 0.5774, 0.3342], ["S", "2i", 0.1282, 0.8131, 0.7743], ["F", "2i", 0.2684, 0.491, 0.8405]], "relaxed_in": "r²SCAN+rVV10", "starting_structure": "a measured one from the Crystallography Open Database"}, "ground_state": {"method": "r²SCAN+rVV10", "program": "dft", "energy_above_hull_meV_per_atom": 172, "magnetic_order": "none"}, "notes_on_the_results": {"notes": ["Every transition is moved up by 0.73 eV, which makes the least direct gap 4.40 eV, as in HSE06. The band gap in HSE06 is 4.36 eV, and without phonons nothing is absorbed between the two.", "The transition across r²SCAN+rVV10's least direct gap, at the zone-boundary point k = (0, 0.5, 0), is forbidden or nearly so: its Kane energy 2|p|²/m is under 0.01 eV. The first transition at that point whose mean Kane energy is 1 eV or more lies 0.09 eV higher. But absorption is strong just above that gap, so the transition across the least direct gap doesn't describe the edge.", "Some polarisation reaches 1 per μm at 4.40 eV, and at 4.85 eV all of them do, a spread of 0.45 eV. The first polarisation lies at 44° from b and the last nearly perpendicular to the ab plane, 83° apart.", "Up to 11 eV, the mean ε₂, smoothed by 0.1 eV, has peaks of 3.8 at 4.9 eV, 2.7 at 6.1 eV, 2.3 at 7.1 eV and 1.6 at 7.9 eV.", "The remaining notes are on the crystal's structure and ground state.", "Its volume ends 6% smaller than in the measured structure from which it began. The calculation leaves out thermal and zero-point expansion."]}, "run_times": {"this_property": ["HSE06 single point with band energies (68 atoms, 8 k-points, bands at 5 k-points): 33 s on 32 vCPUs (Intel Xeon).", "r²SCAN+rVV10 single point with independent-particle optics (68 atoms, 36 k-points, 263 bands, k·p interpolation between the k-points): 43 s on 16 vCPUs (AMD EPYC).", "r²SCAN+rVV10 single point with independent-particle optics (68 atoms, 36 k-points, 1 k-point for the optics, 102 empty bands): 35 s on 16 vCPUs (AMD EPYC).", "Together these used 38 vCPU-minutes."]}}